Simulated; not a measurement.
{"formula": "LiCuMgS2", "space_group": "Pccm", "property": "orbital make-up of the electronic states", "method": {"name": "r²SCAN, with Löwdin's projections of the states", "program": "our DFT code", "known_error": "In our tests on 61 crystals, our DFT code and VASP agreed within 0.05 eV on a centre and 1 point on a share nine times in ten, but another choice of orbitals often changes a share by 10 to 60% of itself, and typically moves a centre by 0.1 eV, or by 0.3 for an early metal's d and 0.7 for a metal's p."}, "notes": ["Our DFT code projects the states on free atoms' orbitals, made orthogonal by Löwdin's method, and our own script averages over energy, so counts and shares are approximate.", "A shell's centre is the mean energy of the middle 80% of its filled states, over all its element's atoms, and its marks are the means around their 10% and 90% points. Its count includes its share of the bonds, so a formally empty shell has one too.", "Energies are from the valence-band top, and states are counted down to −12 eV, or −17 for S 3p. A shell may have gaps between its marks, so its centre is a mean and needn't be a level. Weight in a distant band can pull a mark far out, and the centre too.", "The shares of the highest filled and the lowest empty state are means over any states that are degenerate with them. Those within 0.3 eV can differ, since a flatter band nearby can outweigh that state.", "The remaining notes are on the crystal's structure and ground state.", "r²SCAN puts Cu's and Ag's filled d levels too high, so such a compound's gap is typically 0.6 to 1.1 eV too narrow, and can close."], "caution": "Some of these results are doubtful; see the notes after them.", "structure": {"cell": {"a": 5.349, "b": 5.668, "c": 6.347}, "sites": [["Li", "2e", 0, 0, 0.25], ["Cu", "2d", 0.5, 0, 0], ["Mg", "2h", 0.5, 0.5, 0.25], ["S", "4q", 0.2326, 0.2767, 0]], "relaxed_in": "r²SCAN", "starting_structure": "a calculated one from the Alexandria database"}, "values": {"filled_shells": {"Cu 3d": {"electrons_per_atom": 9.7, "centre_eV": -1.45, "lower_mark_eV": -3.2, "upper_mark_eV": -0.5}, "S 3p": {"electrons_per_atom": 5.2, "centre_eV": -2.6, "lower_mark_eV": -4.2, "upper_mark_eV": -0.7}}, "shares_within_0.3_eV_of_the_valence_band_top_percent": {"Cu 3d": 58, "S 3p": 29, "the rest": 14}, "shares_within_0.3_eV_of_the_conduction_band_bottom_percent": {"S 3p": 3, "the rest": 97}, "shares_of_the_highest_filled_state_percent": {"Cu 3d": 56, "S 3p": 29, "the rest": 15}, "shares_of_the_lowest_empty_state_percent": {"S 3p": 2, "the rest": 98}}, "ground_state": {"method": "r²SCAN", "program": "our DFT code", "energy_above_hull_meV_per_atom": 87, "magnetic_order": "none"}, "notes_on_the_results": {"notes": ["The rest of the states lies in shells that aren't named, such as most elements' outer s, or in no orbital, as between the atoms. At the conduction-band bottom it is so large that the named shells are a poor description. Most metals' empty p shells aren't projected on, so their neighbours' counts and shares take in part of that weight."]}, "run_times": {"this_property": ["Our DFT code, r²SCAN single point with density of states (10 atoms, 100 k-points, 990-point k-mesh for the density of states): 14 s on 16 vCPUs (Intel Xeon)."]}}